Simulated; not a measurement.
{"series": "Ions by the loss of X from TiH2X, in the gas", "what_changes": "the ligand X", "about": "These values are gathered from the members' own records, and the series may have further members that aren't given here. A pair of members is compared in the methods that have both. The methods disagree on it if two put it in opposite orders, each by more than any stated margin, and it's otherwise too close to tell if one is within that margin. Signs are counted likewise. A percentage is null where the mean size is within the margin. Agreement between methods doesn't show that they're right.", "quantities": [{"quantity": "the threshold at 0 K of dissociative attachment, with the electron on what is lost, in eV", "methods_and_checks": ["A threshold is the least energy that an electron has to bring for the parts at rest, with no barrier or resonance calculated, and a negative one means that the step gives out energy. Single points in PySCF, in a triple-zeta basis with diffuse functions (quadruple zeta for CCSD(T)), on ωB97X-D3(BJ) structures, with a shared spin–orbit shift and, unless the value is vertical, zero-point energy. A member may never have been made. Each ion has the lowest form that any start reached. Other isomers weren't searched for, and may lie lower. Thresholds of attachment aren't checked against measurements."], "members": [{"member": "e⁻ + TiCpH2 → TiH2 + Cp⁻ (X = Cp)", "note": "ωB97M-V is 0.36 eV from CCSD(T) for this value, so the main value is unsure.", "ωB97M-V": 2.26, "PBE0-D3(BJ)": 2.3, "r²SCAN-D4": 2.33, "B2GP-PLYP-D3(BJ)": 2.39, "CCSD(T)": 2.62}, {"member": "e⁻ + TiH3 → TiH2 + H⁻ (X = H)", "ωB97M-V": 1.76, "PBE0-D3(BJ)": 1.83, "r²SCAN-D4": 1.85, "B2GP-PLYP-D3(BJ)": 1.95, "CCSD(T)": 1.93}, {"member": "e⁻ + TiH2F → TiH2 + F⁻ (X = F)", "note": "In ωB97M-V, TiH2F slid away from the electronic state that it started in.", "ωB97M-V": 2.92, "PBE0-D3(BJ)": 2.94, "r²SCAN-D4": 3.09, "B2GP-PLYP-D3(BJ)": 2.96, "CCSD(T)": 3.15}, {"member": "e⁻ + TiH2Cl → TiH2 + Cl⁻ (X = Cl)", "ωB97M-V": 1.07, "PBE0-D3(BJ)": 1.13, "r²SCAN-D4": 1.23, "B2GP-PLYP-D3(BJ)": 1.2, "CCSD(T)": 1.32}], "agreement": {"margin": 0.05, "all methods": {"on_each_member's_sign": {"agree": 4, "disagree": 0}, "on_each_pair's_order": {"agree": 6, "disagree": 0}}, "PBE0-D3(BJ) against ωB97M-V": {"on_each_member's_sign": {"agree": 4, "disagree": 0}, "on_each_pair's_order": {"agree": 6, "disagree": 0}, "mean_difference": 0.0475, "mean_absolute_difference_as_percent_of_the_mean_size": 2.4, "mean_absolute_difference_in_changes_between_members_as_percent_of_their_mean_size": 2.8}, "r²SCAN-D4 against ωB97M-V": {"on_each_member's_sign": {"agree": 4, "disagree": 0}, "on_each_pair's_order": {"agree": 6, "disagree": 0}, "mean_difference": 0.123, "mean_absolute_difference_as_percent_of_the_mean_size": 6.1, "mean_absolute_difference_in_changes_between_members_as_percent_of_their_mean_size": 6.1}, "B2GP-PLYP-D3(BJ) against ωB97M-V": {"on_each_member's_sign": {"agree": 4, "disagree": 0}, "on_each_pair's_order": {"agree": 6, "disagree": 0}, "mean_difference": 0.123, "mean_absolute_difference_as_percent_of_the_mean_size": 6.1, "mean_absolute_difference_in_changes_between_members_as_percent_of_their_mean_size": 7.4}, "CCSD(T) against ωB97M-V": {"on_each_member's_sign": {"agree": 4, "disagree": 0}, "on_each_pair's_order": {"agree": 6, "disagree": 0}, "mean_difference": 0.253, "mean_absolute_difference_as_percent_of_the_mean_size": 12.6, "mean_absolute_difference_in_changes_between_members_as_percent_of_their_mean_size": 9.8}}}, {"quantity": "the threshold at 0 K of dissociative ionisation, in eV", "methods_and_checks": ["A threshold is the least energy that an electron has to bring for the parts at rest, with no barrier or resonance calculated, and a negative one means that the step gives out energy. Single points in PySCF, in a triple-zeta basis with diffuse functions (quadruple zeta for CCSD(T)), on ωB97X-D3(BJ) structures, with a shared spin–orbit shift and, unless the value is vertical, zero-point energy. A member may never have been made. Each ion has the lowest form that any start reached. Other isomers weren't searched for, and may lie lower. The check that follows covers only the members that are marked as within it. On 16 measured thresholds of dissociative ionisation (of halomethanes, three hydrides and three carbonyls), ωB97M-V is off by a mean of 0.25 eV (2.1%), which passes the limit of 3% that was set beforehand, as do its trends."], "members": [{"member": "e⁻ + TiCpH2 → TiH2⁺ (rearranged) + Cp + 2 e⁻ (X = Cp)", "note": "TiH2⁺ has 1 new H–H contact at a bonding distance (0.77 Å). So this value isn't comparable with an intact ion's. ωB97M-V is 0.60 eV from CCSD(T) for this value, so the main value is unsure.", "ωB97M-V": 10.95, "PBE0-D3(BJ)": 10.89, "r²SCAN-D4": 10.92, "B2GP-PLYP-D3(BJ)": 11.05, "CCSD(T)": 11.55}, {"member": "e⁻ + TiH3 → TiH2⁺ (rearranged) + H + 2 e⁻ (X = H)", "note": "TiH2⁺ has 1 new H–H contact at a bonding distance (0.77 Å). So this value isn't comparable with an intact ion's.", "ωB97M-V": 9.43, "PBE0-D3(BJ)": 9.26, "r²SCAN-D4": 9.43, "B2GP-PLYP-D3(BJ)": 9.28, "CCSD(T)": 9.76}, {"member": "e⁻ + TiH2F → TiH2⁺ (rearranged) + F + 2 e⁻ (X = F)", "note": "TiH2⁺ has 1 new H–H contact at a bonding distance (0.77 Å). So this value isn't comparable with an intact ion's. ωB97M-V is 0.45 eV from CCSD(T) for this value, so the main value is unsure. In ωB97M-V, TiH2F slid away from the electronic state that it started in.", "ωB97M-V": 13.15, "PBE0-D3(BJ)": 13.02, "r²SCAN-D4": 13.28, "B2GP-PLYP-D3(BJ)": 13.14, "CCSD(T)": 13.6}, {"member": "e⁻ + TiH2Cl → TiH2⁺ (rearranged) + Cl + 2 e⁻ (X = Cl)", "note": "TiH2⁺ has 1 new H–H contact at a bonding distance (0.77 Å). So this value isn't comparable with an intact ion's. ωB97M-V is 0.40 eV from CCSD(T) for this value, so the main value is unsure.", "ωB97M-V": 11.55, "PBE0-D3(BJ)": 11.5, "r²SCAN-D4": 11.7, "B2GP-PLYP-D3(BJ)": 11.53, "CCSD(T)": 11.95}], "agreement": {"margin": 0.05, "all methods": {"on_each_member's_sign": {"agree": 4, "disagree": 0}, "on_each_pair's_order": {"agree": 6, "disagree": 0}}, "PBE0-D3(BJ) against ωB97M-V": {"on_each_member's_sign": {"agree": 4, "disagree": 0}, "on_each_pair's_order": {"agree": 6, "disagree": 0}, "mean_difference": -0.103, "mean_absolute_difference_as_percent_of_the_mean_size": 0.9, "mean_absolute_difference_in_changes_between_members_as_percent_of_their_mean_size": 3.7}, "r²SCAN-D4 against ωB97M-V": {"on_each_member's_sign": {"agree": 4, "disagree": 0}, "on_each_pair's_order": {"agree": 6, "disagree": 0}, "mean_difference": 0.0625, "mean_absolute_difference_as_percent_of_the_mean_size": 0.7, "mean_absolute_difference_in_changes_between_members_as_percent_of_their_mean_size": 5.7}, "B2GP-PLYP-D3(BJ) against ωB97M-V": {"on_each_member's_sign": {"agree": 4, "disagree": 0}, "on_each_pair's_order": {"agree": 6, "disagree": 0}, "mean_difference": -0.02, "mean_absolute_difference_as_percent_of_the_mean_size": 0.6, "mean_absolute_difference_in_changes_between_members_as_percent_of_their_mean_size": 6.5}, "CCSD(T) against ωB97M-V": {"on_each_member's_sign": {"agree": 4, "disagree": 0}, "on_each_pair's_order": {"agree": 6, "disagree": 0}, "mean_difference": 0.445, "mean_absolute_difference_as_percent_of_the_mean_size": 3.9, "mean_absolute_difference_in_changes_between_members_as_percent_of_their_mean_size": 7.3}}}, {"quantity": "the threshold at 0 K of dissociative attachment, with the electron on what remains, in eV", "methods_and_checks": ["A threshold is the least energy that an electron has to bring for the parts at rest, with no barrier or resonance calculated, and a negative one means that the step gives out energy. Single points in PySCF, in a triple-zeta basis with diffuse functions (quadruple zeta for CCSD(T)), on ωB97X-D3(BJ) structures, with a shared spin–orbit shift and, unless the value is vertical, zero-point energy. A member may never have been made. Each ion has the lowest form that any start reached. Other isomers weren't searched for, and may lie lower. Thresholds of attachment aren't checked against measurements."], "members": [{"member": "e⁻ + TiCpH2 → TiH2⁻ + Cp (X = Cp)", "note": "The doublet of TiH2⁻ lies too close to its quartet to be sure of its spin.", "ωB97M-V": 3.5, "PBE0-D3(BJ)": 3.37, "r²SCAN-D4": 3.34, "B2GP-PLYP-D3(BJ)": 3.72, "CCSD(T)": 3.84}, {"member": "e⁻ + TiH3 → TiH2⁻ + H (X = H)", "note": "The doublet of TiH2⁻ lies too close to its quartet to be sure of its spin.", "ωB97M-V": 1.98, "PBE0-D3(BJ)": 1.75, "r²SCAN-D4": 1.85, "B2GP-PLYP-D3(BJ)": 1.96, "CCSD(T)": 2.05}, {"member": "e⁻ + TiH2F → TiH2⁻ + F (X = F)", "note": "In ωB97M-V, TiH2F slid away from the electronic state that it started in. The doublet of TiH2⁻ lies too close to its quartet to be sure of its spin.", "ωB97M-V": 5.71, "PBE0-D3(BJ)": 5.51, "r²SCAN-D4": 5.7, "B2GP-PLYP-D3(BJ)": 5.81, "CCSD(T)": 5.9}, {"member": "e⁻ + TiH2Cl → TiH2⁻ + Cl (X = Cl)", "note": "The doublet of TiH2⁻ lies too close to its quartet to be sure of its spin.", "ωB97M-V": 4.11, "PBE0-D3(BJ)": 3.99, "r²SCAN-D4": 4.12, "B2GP-PLYP-D3(BJ)": 4.2, "CCSD(T)": 4.25}], "agreement": {"margin": 0.05, "all methods": {"on_each_member's_sign": {"agree": 4, "disagree": 0}, "on_each_pair's_order": {"agree": 6, "disagree": 0}}, "PBE0-D3(BJ) against ωB97M-V": {"on_each_member's_sign": {"agree": 4, "disagree": 0}, "on_each_pair's_order": {"agree": 6, "disagree": 0}, "mean_difference": -0.17, "mean_absolute_difference_as_percent_of_the_mean_size": 4.4, "mean_absolute_difference_in_changes_between_members_as_percent_of_their_mean_size": 3.4}, "r²SCAN-D4 against ωB97M-V": {"on_each_member's_sign": {"agree": 4, "disagree": 0}, "on_each_pair's_order": {"agree": 6, "disagree": 0}, "mean_difference": -0.0725, "mean_absolute_difference_as_percent_of_the_mean_size": 2.0, "mean_absolute_difference_in_changes_between_members_as_percent_of_their_mean_size": 5.3}, "B2GP-PLYP-D3(BJ) against ωB97M-V": {"on_each_member's_sign": {"agree": 4, "disagree": 0}, "on_each_pair's_order": {"agree": 6, "disagree": 0}, "mean_difference": 0.0975, "mean_absolute_difference_as_percent_of_the_mean_size": 2.8, "mean_absolute_difference_in_changes_between_members_as_percent_of_their_mean_size": 6.2}, "CCSD(T) against ωB97M-V": {"on_each_member's_sign": {"agree": 4, "disagree": 0}, "on_each_pair's_order": {"agree": 6, "disagree": 0}, "mean_difference": 0.185, "mean_absolute_difference_as_percent_of_the_mean_size": 4.8, "mean_absolute_difference_in_changes_between_members_as_percent_of_their_mean_size": 7.3}}}]}